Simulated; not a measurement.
{"material": "amorphous Si₄₇H₂₉N₁₈C₆ at 2.487 g/cm³", "nominal_atomic_percent": {"C": 6.0, "H": 29.0, "N": 18.0, "Si": 47.0}, "how_its_cells_were_made": "Learned potentials (NEPs) cooled 6 melts of about 126 atoms (starting temperature 3100 to 3600 K) at 6.7 to 28 K/ps, at the stated density. Of several coolings of each, the amorphous one of lowest energy was annealed by the learned potential PET-MAD. The amorphous ones were 6 from NEP89. VASP, in r²SCAN+rVV10 without spin, then relaxed each glass's atoms at 0 K. Springs hindered gas molecules from forming while it was hot. The density is an input. So fast a quench leaves far more dangling bonds than a real film has, and the composition may really crystallise or unmix.", "remarks": ["Some of these results are doubtful; see the notes after them."], "cell": "Number 1 of 6. One cell's values scatter about the glass's.", "atoms_in_the_cell": {"C": 8, "H": 37, "N": 23, "Si": 60}, "structure": {"method": "A learned potential's quench, last relaxed in r²SCAN+rVV10 by our DFT code.", "cubic_cell_side_angstrom": 11.264, "positions_angstrom": {"C": [[11.22, 7.75, 5.63], [4.63, 3.5, 9.0], [10.15, 6.68, 5.72], [9.89, 4.13, 10.66], [7.62, 7.76, 8.86], [8.69, 9.83, 6.16], [7.32, 7.91, 3.8], [2.51, 6.07, 4.93]], "H": [[2.7, 5.76, 2.04], [5.13, 3.82, 6.17], [8.43, 6.4, 10.67], [6.43, 0.58, 6.0], [7.66, 8.53, 8.1], [3.0, 3.11, 10.91], [9.57, 9.7, 8.62], [2.72, 5.33, 4.15], [11.1, 7.69, 2.86], [9.33, 7.01, 6.37], [0.79, 7.58, 6.31], [4.89, 4.03, 1.23], [5.46, 0.66, 7.73], [0.31, 5.11, 3.79], [8.3, 8.02, 9.67], [9.72, 3.06, 10.51], [3.6, 3.83, 8.88], [6.72, 8.75, 4.13], [0.36, 7.82, 4.62], [4.53, 2.13, 0.32], [8.28, 9.42, 5.25], [1.6, 6.58, 4.64], [7.62, 8.8, 1.06], [6.61, 7.7, 9.25], [9.87, 7.99, 8.1], [8.06, 7.71, 4.57], [9.28, 9.07, 6.66], [9.4, 9.14, 2.6], [2.28, 2.3, 9.09], [7.91, 6.82, 8.42], [7.85, 10.08, 6.82], [10.84, 8.74, 5.84], [4.91, 3.06, 8.03], [6.65, 8.27, 6.39], [4.06, 3.99, 4.23], [9.7, 6.56, 4.73], [3.27, 4.02, 6.51]], "N": [[9.81, 4.11, 2.24], [9.63, 3.98, 5.06], [7.49, 5.07, 3.53], [0.23, 5.97, 1.0], [8.96, 6.74, 1.84], [5.43, 5.81, 10.63], [1.09, 3.49, 1.02], [7.43, 4.84, 6.3], [7.46, 4.48, 0.82], [9.74, 4.52, 7.81], [7.2, 2.57, 4.53], [0.78, 4.3, 6.41], [5.35, 5.92, 7.77], [4.22, 7.96, 9.31], [1.13, 4.13, 9.41], [5.7, 6.43, 2.02], [5.32, 6.1, 4.92], [7.36, 4.5, 9.17], [2.62, 6.21, 10.72], [7.84, 2.36, 7.33], [4.1, 8.04, 6.49], [0.13, 6.33, 9.17], [2.58, 6.11, 7.88]], "Si": [[3.95, 8.82, 3.42], [1.55, 2.98, 10.61], [3.36, 10.21, 0.25], [10.85, 1.12, 7.4], [1.87, 6.45, 1.01], [8.27, 4.95, 10.55], [6.61, 11.19, 2.64], [9.52, 0.17, 5.72], [11.0, 7.98, 9.04], [5.75, 5.16, 6.28], [5.47, 9.15, 6.44], [2.03, 2.57, 2.17], [6.37, 6.37, 3.62], [9.82, 11.04, 0.09], [0.66, 2.03, 3.96], [10.44, 4.92, 6.27], [10.4, 0.32, 3.57], [4.82, 7.89, 1.49], [1.74, 5.75, 9.33], [5.78, 5.14, 0.9], [4.85, 2.05, 10.13], [2.84, 1.28, 6.68], [10.87, 8.93, 11.2], [1.67, 8.79, 1.07], [7.09, 1.59, 10.34], [8.78, 0.66, 1.95], [0.97, 2.55, 6.22], [4.04, 7.04, 7.86], [2.28, 5.11, 6.48], [1.45, 10.66, 6.28], [10.92, 4.38, 0.93], [7.5, 2.53, 1.16], [8.25, 8.26, 2.28], [10.7, 3.9, 3.71], [10.56, 7.28, 1.54], [3.1, 1.03, 8.92], [7.6, 1.49, 5.83], [1.0, 11.25, 8.91], [8.78, 1.53, 8.59], [0.81, 10.3, 2.61], [4.16, 7.0, 10.72], [10.77, 4.73, 9.17], [0.45, 0.96, 10.84], [8.72, 10.66, 9.35], [7.95, 4.09, 4.84], [8.09, 4.04, 7.68], [6.61, 10.56, 10.18], [1.97, 0.47, 1.23], [5.27, 10.56, 8.27], [8.48, 5.16, 2.16], [5.6, 9.97, 0.9], [3.8, 0.93, 4.64], [1.45, 9.21, 8.08], [3.94, 7.18, 4.98], [5.31, 10.44, 4.48], [6.27, 2.22, 3.05], [4.05, 2.83, 3.32], [3.38, 9.54, 9.27], [2.4, 10.36, 4.19], [5.7, 4.96, 9.16]]}}, "density": {"method": "It's an input.", "g_per_cm3": 2.49}, "pressure": {"method": "The static pressure at that density, in r²SCAN+rVV10 by our DFT code.", "known_error": "It was within 1.5 GPa of VASP's in 19 films. It depends on the quench, and isn't a prediction of a deposited film's stress.", "gpa": 8.1}, "thermal_conductivity": {"method": "Calculated by the harmonic theory of Allen and Feldman, in r²SCAN+rVV10 without spin, by our plane-wave PAW DFT code. That relaxed the cell's atoms again at its volume, to 0.003 eV/Å, and found its force constants by perturbation theory, at 500 eV and the k-point (¼, ¼, ¼). They were interpolated to 4×4×4 wavevectors. The long-ranged forces of the Born charges are left out in this cell, and the levels there are smeared by 0.05 eV. A mode's diffusivity sums its couplings to the others by the heat flux, and we gave that sum's delta function a Gaussian's standard deviation of 1.4 meV, which is four spacings of the lower half of the modes. The modes have Bose–Einstein statistics, and the structure is frozen at every temperature. Anharmonicity, the long free paths of sound waves, any electrons' heat and a film's interfaces are left out.", "known_error": "It failed its check, and can read far too low. For 17 films of silicon nitride, silicon and carbon at room temperature, it gave a median 0.7 of the measured value, and 0.4 to 1.0 for eight in ten. It told them apart no better than one constant does. Hydrogenated silicon came out at a third of the measured value, and a bulk diamond-like carbon at under a tenth. Three carbon films read 0.8 to 1.5 at room temperature, and 0.4 to 0.9 at 100 K.", "cautions": ["Some of these results are doubtful; see the notes after them."], "at_300_k_w_per_m_k": 0.832, "along_x_y_and_z_at_300_k_w_per_m_k": [0.838, 0.649, 1.01], "by_temperature_w_per_m_k": {"100 K": 0.412, "150 K": 0.585, "200 K": 0.7, "250 K": 0.778, "300 K": 0.832, "400 K": 0.899, "500 K": 0.937, "600 K": 0.96}, "notes_on_the_results": {"cautions": ["In this cell, halving or doubling the Gaussian changes the value at 100 K by 11%.", "Its response to a field was very uneven, or off by over 10% by the program's estimate, so it was run again without the field."]}}, "notes_on_the_results": {"remarks": ["The cells together hold free molecules, which a real film might lose: 2 CH4."]}, "run_times": ["r²SCAN+rVV10 relaxation, perturbation theory with a field and Allen–Feldman sums in our DFT code (128 atoms): 927 s on 16 vCPUs (AMD EPYC).", "r²SCAN+rVV10 relaxation, perturbation theory and Allen–Feldman sums in our DFT code (128 atoms): 732 s on 16 vCPUs (AMD EPYC)."]}